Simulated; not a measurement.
{"formula": "BaAgSeF", "space_group": "P4/nmm", "property": "point defect", "of": {"defect": "Se on F's site"}, "method": {"name": "r²SCAN supercell at one k-point, searched from several starting structures in PBEsol, corrected for its size, and set against HSE06's band edges", "program": "VASP 6.6.1, with our DFT code for the band edges and the permittivity, and pydefect 0.10.1 for the correction", "known_error": "This sort of defect wasn't checked systematically, but donors' levels deeper than 0.1 eV were 0.4 eV from measured ones on average, and anion vacancies' 0.6 eV, and localised holes were up to 0.8 eV too deep; formation energies were 0.5 eV off for Schottky and Frenkel pairs, nearly all in halides, and a like calculation of neutral oxygen vacancies was 0.8 eV off."}, "notes": ["Charges from +1 to −1 were calculated, in a supercell of 48 atoms whose images lie 9.7 Å apart. There, at one mean-value k-point, away from Γ, VASP relaxed ten defect structures with PBEsol, and then, with r²SCAN, the best at each charge that the defect held. A relaxation stops, often at its first step in the second functional, once it is predicted to gain under 4 meV more in the first or 8 meV in the second, and that gain is counted. One that runs out of steps may have up to 50 meV left. The size correction (after Kumagai and Oba) uses a static permittivity of 12.7 to 14.8 by axis.", "F₂ is taken as no richer than at 1000 K and 1 bar, and all else is at 0 K.", "Only the nearest neighbours are listed, so longer bonds may be left out.", "The remaining notes are on the crystal's structure and ground state.", "r²SCAN puts Cu's and Ag's filled d levels too high, so such a compound's gap is typically 0.6 to 1.1 eV too narrow, and can close."], "caution": "Some of these results are doubtful; see the notes after them.", "values": {"host_band_gap_eV": 2.27, "stable_charges": [0, -1], "further_charges_may_be_stable": true, "transition_levels": [{"charges": "0/-1", "above_valence_band_eV": 0.75, "below_conduction_band_eV": 1.51}], "formation_energy_with_fermi_level_at_valence_band_top_eV": {"0": 2.58, "-1": 3.34}, "formation_energy_with_fermi_level_in_mid_gap_eV": 2.2, "growth_for_these_energies": {"favours_the_defect": "most", "chemical_potentials_from_elements_at_0_K_eV": {"Se": -0.04, "F": -4.09}, "in_equilibrium_with": ["solid BaAg₂Se₂ (structure by analogy)", "solid BaSe₂ from the Materials Project"]}, "opposite_growth": {"chemical_potentials_from_elements_at_0_K_eV": {"Se": -0.92, "F": -4.34}, "in_equilibrium_with": ["elemental Ag", "solid BaF₂ from the Materials Project"], "adds_to_formation_energy_eV": 0.62}, "unpaired_electrons": {"0": 1, "-1": 0}}, "structure": {"origin_choice": 2, "cell": {"a": 4.354, "c": 9.489}, "sites": [["Ag", "2a", 0.75, 0.25, 0], ["Ba", "2c", 0.25, 0.25, 0.3411], ["Se", "2c", 0.25, 0.25, 0.8185], ["F", "2b", 0.75, 0.25, 0.5]], "relaxed_in": "r²SCAN", "starting_structure": "a calculated one from the Materials Project"}, "ground_state": {"method": "r²SCAN", "program": "our DFT code", "energy_above_hull_meV_per_atom": 0, "magnetic_order": "none"}, "notes_on_the_results": {"notes": ["Aligned by the mean electrostatic potential, HSE06's valence-band top lies 0.39 eV below r²SCAN's, and its conduction-band bottom 0.17 eV above r²SCAN's, whose gap is 1.71 eV with the supercell's settings. Unless it is said below, a deep level stays put while those edges move, so its depth changes by that edge's shift.", "At the level (0/−1) the hole is localised on a single Se (one with 4 Ba neighbours), though it is at the point of spreading. Its energy is taken from the orbital that it empties, in the distorted cell with that orbital filled, since r²SCAN would spread it out, and moves with the valence-band top from r²SCAN to HSE06. In our tests holes that spread this far over their neighbours came out 0.2 to 0.3 eV too deep in a cell of the usual size. It isn't known whether the defect can turn positive, since no starting structure put a second hole into the first one's distortion.", "At a charge of −1, it has 4 Ba at 2.89 to 2.91 Å and 4 F at 3.21 to 3.29 Å, where F had 4 Ba at 2.65 Å and 4 F at 3.08 Å. At a charge of 0 the defect has the localised hole. 43% of its orbital is on one Se, with 22% in all on two more Se nearby. The first Se's 4 bonds to Ba, of 2.89 to 2.91 Å, lengthen by between 0.03 and 0.09 Å.", "The following capture's numbers are only for information, and aren't settled, since the carrier is loosely trapped, and in GaN such a one's emission came out 0.8 eV too low. At a charge of 0 the defect can capture an electron from the conduction-band bottom, which frees 1.51 eV. The atoms then move, by 3.5 amu^½ Å in mass-weighted distance, and give 0.41 eV to phonons, so the emission peaks at 1.10 eV. Of that relaxation, 0.20 eV is the correction for the cell's size, mostly for the ions' polarisation beyond it. The motion and its forces are only those within the cell. By the forces that set off that motion, the phonons' mean energy is 20 meV, and so the Huang–Rhys factor is 20. That makes the band 0.22 eV wide at half its height in the cold, and 0.35 eV at 300 K. The two states' parabolas cross 0.74 eV up, which is the classical barrier to capture without light. Any error in HSE06's gap passes into these energies."]}, "run_times": {"this_property": ["Our DFT code, r²SCAN single point (8 atoms, 64 k-points): 11 s on 4 vCPUs (AMD EPYC).", "Our DFT code, HSE06 single point (8 atoms, 64 k-points): 13 s on 16 vCPUs (AMD EPYC).", "Our DFT code, r²SCAN single point with band energies (8 atoms, 147 k-points, bands at 4 k-points): 11 s on 4 vCPUs (AMD EPYC).", "Our DFT code, r²SCAN DFPT Γ-point phonons, permittivity and Born charges with their ground state (8 atoms, 72 k-points, further k-points of its own for the field's response): 31 s on 16 vCPUs (AMD EPYC).", "pydefect, finite-size charge corrections, 15 runs: 2 to 4 s each on 4 vCPUs (AMD EPYC), summing to 46 s.", "Its runs, timed or not, include those on the perfect crystal, and any on an element, but not those behind its hull of competing phases."]}}